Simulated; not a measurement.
{"formula": "Au2Zn3", "space_group": "Fdd2", "property": "electric field gradients and quadrupole couplings", "method": {"name": "r²SCAN", "program": "our DFT code", "known_error": "These runs use's own PAW data, which differ from the ground state's."}, "notes": ["The gradients are for atoms at rest. Vzz is the tensor's principal value of largest size. A coupling is the size of eQVzz/h, for the isotope's tabulated quadrupole moment Q (Stone, IAEA, INDC(NDS)-0833, 2021). A site's number counts its element's sites in the structure's order.", "Spin–orbit coupling is left out, which can move the gradients at and beside Au. In our tests it moved some heavy elements' by next to nothing, and Bi's in Bi₂Se₃ by over half."], "caution": "Some of these results are doubtful; see the notes after them.", "values": {"sites": {"Au": {"Vzz_1e21_V_per_m2": -7.89, "asymmetry": 0.15, "Vzz_axis": "at 69° to its shortest bond (to Zn)", "isotope": "197Au", "quadrupole_coupling_size_MHz": 104, "highest_NQR_line_MHz": 52.4}, "Zn1": {"Vzz_1e21_V_per_m2": -2.4, "asymmetry": 0.36, "isotope": "67Zn", "quadrupole_coupling_size_MHz": 7.08, "highest_NQR_line_MHz": 2.07}, "Zn2": {"Vzz_1e21_V_per_m2": -2.42, "asymmetry": 0.53, "isotope": "67Zn", "quadrupole_coupling_size_MHz": 7.14, "highest_NQR_line_MHz": 2.04}}}, "structure": {"cell": {"a": 9.281, "b": 13.237, "c": 5.007}, "sites": [["Au", "16b", 0.0327, 0.1963, 0], ["Zn", "8a", 0, 0, 0.0716], ["Zn", "16b", 0.0448, 0.0994, 0.5335]], "relaxed_in": "r²SCAN", "starting_structure": "a calculated one from the Alexandria database"}, "ground_state": {"method": "r²SCAN", "program": "our DFT code", "energy_above_hull_meV_per_atom": 36, "magnetic_order": "none"}, "repeats": [{"of": "a calculation of field gradients", "report": ["Electric field gradients at Au, by VASP in r²SCAN, for the crystal at rest. Vzz is the tensor's principal value of largest size, in 10²¹ V/m², and η its asymmetry. C_Q is the size of eQVzz/h, for ¹⁹⁷Au, which has spin 3/2 and Q = +547 mb. Every atom is held where it was in our DFT code's calculation of the field gradients.", "Au: Vzz = −8.65 at 68° to its shortest bond (to Zn) and η = 0.14, so ¹⁹⁷Au has C_Q = 114 MHz and its NQR line at 57.4 MHz.", "Among this site's atoms, Vzz lies along 4 different directions.", "Vzz at other sites: Zn1 −2.16, Zn2 −2.18.", "Spin–orbit coupling is left out, which can move the gradients at and beside Au.", "The number of sites follows from the structure, which the repeat holds, so it isn't checked.", "In our repeats of about 150 crystals, VASP's gradients of over 10²¹ V/m² at Os to Hg differed in size from those of our DFT code by a median 19%, and were the larger four times in five."]}], "notes_on_the_results": {"notes": ["By Löwdin's projections in our DFT code, Au's d orbitals hold 9.77 electrons, and dxy + dx²−y² − (dxz + dyz)/2 − dz² is +0.01, with z along the axis of Vzz. These counts move charge from anions to cations, so they compare only between sites with like neighbours, and to about 0.03 electron. A positive imbalance makes Vzz more positive, but uneven p orbitals, which aren't counted, often outweigh it.", "The gradient at Au is less sure than the known error says. Those of linear gold(I) were 11 to 38% too small, and those of square-planar gold(III) up to 1.9 mm/s off, most of all where the measured one is near zero.", "At Zn1 and Zn2, a coarser mesh of k-points may change the gradient by up to a quarter, or by 0.04 × 10²¹ V/m² where it is small.", "The remaining notes are on the crystal's structure and ground state.", "Another structure of this formula, one from Alexandria in space group Cmcm, lies 36 meV per atom below the crystal."]}, "run_times": {"this_property": ["Our DFT code, r²SCAN single point with electric field gradients (10 atoms, 2,916 k-points): 74 s on 16 vCPUs (Intel Xeon).", "Our DFT code, r²SCAN single point with electric field gradients on a coarser k-mesh as a check (10 atoms, 1,280 k-points): 49 s on 4 vCPUs (Intel Xeon).", "Our DFT code, r²SCAN single point (10 atoms, 648 k-points): 2.0 min on 4 vCPUs (Intel Xeon).", "Together these used 31 vCPU-minutes."]}}